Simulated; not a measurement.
{"formula": "C6H3Ag2ClO4S", "space_group": "P2_1/c", "property": "refractive index and optical absorption", "method": {"name": "r²SCAN+rVV10 by independent particles, moved to HSE06's gap, without excitons, local fields, phonons or spin–orbit coupling", "program": "dft", "known_error": "In our tests on 54 crystals with direct gaps over 1.2 eV, it missed the refractive index measured below the gap by 3% on average, while Abbe numbers were about a quarter too high, and absorption near the edge was often only half the measured."}, "notes": ["Local fields would lower the index and the absorption most for light polarised perpendicular to its layers. In our tests on four layered semiconductors, that index less the one within the layers was 0.2 to 0.6 too high, so a large birefringence may be half the real one, and a small one many times too small or of the wrong sign.", "The onsets share the error of HSE06's gap. In our tests on 80 compounds of Cu or Ag, HSE06 missed the measured gap by 0.35 eV on average, and was usually too narrow.", "Coordinates of k are in the reciprocal axes of the conventional cell.", "The remaining notes are on the crystal's structure and ground state.", "r²SCAN+rVV10 puts Cu's and Ag's filled d levels too high, so such a compound's gap is typically 0.6 to 1.1 eV too narrow, and can close."], "values": {"refractive_index_at_long_wavelengths": 1.9, "electronic_permittivity": 3.62, "refractive_index_at_589_nm": 1.96, "refractive_index_at_589_nm_by_polarisation": {"at 44° from c": 1.76, "along b": 2.02, "at 42° from a": 2.09}, "birefringence_at_long_wavelengths": 0.287, "birefringence_at_589_nm": 0.327, "abbe_number": 21, "onset_of_direct_absorption_at_1_per_μm_eV": 3.64, "onset_above_band_gap_eV": 0.53, "onset_of_direct_absorption_at_10_per_μm_eV": 4.18, "direct_absorption_at_589_nm_per_μm": 0, "efficiency_of_an_ideal_solar_cell_0.5_μm_thick_by_direct_absorption_percent": 1.0}, "structure": {"cell": {"a": 11.687, "b": 11.706, "c": 5.98, "beta": 92.59}, "sites": [["Ag", "4e", 0.0299, 0.1398, 0.2843], ["Ag", "4e", 0.1469, 0.6495, 0.6175], ["H", "4e", 0.3108, 0.7294, 0.9182], ["H", "4e", 0.3065, 0.1892, 0.5259], ["H", "4e", 0.4364, 0.6058, 0.6983], ["C", "4e", 0.2304, 0.5914, 0.0892], ["C", "4e", 0.2336, 0.0289, 0.6176], ["C", "4e", 0.3054, 0.637, 0.9323], ["C", "4e", 0.3073, 0.098, 0.5005], ["C", "4e", 0.3773, 0.0492, 0.3469], ["C", "4e", 0.3782, 0.5681, 0.8134], ["O", "4e", 0.0216, 0.076, 0.6953], ["O", "4e", 0.1526, 0.0468, 0.0195], ["O", "4e", 0.1646, 0.6586, 0.2035], ["O", "4e", 0.1672, 0.2184, 0.7912], ["S", "4e", 0.1386, 0.0973, 0.7943], ["Cl", "4e", 0.4616, 0.1377, 0.1887]], "relaxed_in": "r²SCAN+rVV10", "starting_structure": "a measured one from the Crystallography Open Database"}, "ground_state": {"method": "r²SCAN+rVV10", "program": "dft", "energy_above_hull_meV_per_atom": 324, "magnetic_order": "none"}, "notes_on_the_results": {"notes": ["Every transition is moved up by 0.97 eV, which makes the least direct gap 3.11 eV, as in HSE06. That is also its band gap.", "The transition across r²SCAN+rVV10's least direct gap, at the zone-boundary point k = (0.5, 0, 0), is forbidden or nearly so: its Kane energy 2|p|²/m is under 0.01 eV. The first transition at that point whose mean Kane energy is 1 eV or more lies 1.85 eV higher.", "Direct absorption that is under 1 per μm, but can still matter in a thick piece, begins at the least direct gap of 3.11 eV.", "Some polarisation reaches 1 per μm at 3.47 eV, and at 4.15 eV all of them do, a spread of 0.68 eV. The first polarisation lies perpendicular to the bc plane and the last at 42° from a, 38° apart. In between, the strongest absorption falls back to 1.5 per μm, at 3.78 eV.", "Up to 10 eV, the mean ε₂, smoothed by 0.1 eV, has peaks of 2.8 at 4.3 eV, 3.1 at 5.4 eV and 2.7 at 6.1 eV.", "Sunlight (AM1.5G) offers 1.3 mA/cm² above the band gap of 3.11 eV, of which a film 500 nm thick on a mirror, with no reflection at its front, absorbs 0.4. With only the radiative loss of a perfect absorber with that gap, a film's efficiency would be 1.0%."]}, "run_times": {"this_property": ["HSE06 single point with band energies (68 atoms, 12 k-points, bands at 6 k-points): 73 s on 32 vCPUs (AMD EPYC).", "r²SCAN+rVV10 single point with independent-particle optics (68 atoms, 24 k-points, 12-point k-mesh for the optics, 388 bands, k·p interpolation between the k-points): 71 s on 16 vCPUs (AMD EPYC).", "r²SCAN+rVV10 single point with independent-particle optics (68 atoms, 24 k-points, 1 k-point for the optics, 92 empty bands): 56 s on 16 vCPUs (AMD EPYC).", "Together these used 73 vCPU-minutes."]}}